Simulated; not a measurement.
{"formula": "LiAgMgBr4", "space_group": "Imma", "property": "refractive index and optical absorption", "method": {"name": "r²SCAN+rVV10 by independent particles, moved to HSE06's gap, without excitons, local fields, phonons or spin–orbit coupling", "program": "dft", "known_error": "In our tests on 54 crystals with direct gaps over 1.2 eV, it missed the refractive index measured below the gap by 3% on average, while Abbe numbers were about a quarter too high, and absorption near the edge was often only half the measured."}, "notes": ["The onsets rest on HSE06's gap, which is too narrow in such halides, and leave out excitons, which lower a real edge and so take back part of that error. In our tests on five, that gap lay from 1.5 eV under the measured edge of absorption to 0.3 above it.", "The remaining notes are on the crystal's structure and ground state.", "r²SCAN+rVV10 puts Cu's and Ag's filled d levels too high, so such a compound's gap is typically 1 to 2 eV too narrow, and can close."], "caution": "Some of these results are doubtful; see the notes after them.", "structure": {"cell": {"a": 7.841, "b": 8.046, "c": 11.356}, "sites": [["Li", "4c", 0.25, 0.25, 0.25], ["Ag", "4e", 0, 0.25, 0.6462], ["Mg", "4a", 0, 0, 0], ["Br", "8h", 0, 0.0252, 0.2312], ["Br", "8i", 0.2324, 0.25, 0.0036]], "relaxed_in": "r²SCAN+rVV10", "starting_structure": "a calculated one from the Alexandria database"}, "values": {"refractive_index_at_long_wavelengths": 1.87, "electronic_permittivity": 3.5, "refractive_index_at_589_nm": 1.91, "refractive_index_at_589_nm_by_polarisation": {"along a": 1.9, "along b": 1.92, "along c": 1.91}, "birefringence_at_long_wavelengths": 0.023, "birefringence_at_589_nm": 0.024, "abbe_number": 30, "onset_of_direct_absorption_at_1_per_μm_eV": 4.19, "onset_above_band_gap_eV": 0.06, "onset_of_direct_absorption_at_10_per_μm_eV": 5.36, "direct_absorption_at_589_nm_per_μm": 0, "efficiency_of_an_ideal_solar_cell_0.5_μm_thick_by_direct_absorption_percent": 0.0}, "ground_state": {"method": "r²SCAN+rVV10", "program": "dft", "energy_above_hull_meV_per_atom": 29, "magnetic_order": "none"}, "notes_on_the_results": {"notes": ["Every transition is moved up by 0.76 eV, which makes the least direct gap 4.13 eV, as in HSE06. That is also its band gap.", "The transition across r²SCAN+rVV10's least direct gap, at Γ, is allowed: its Kane energy 2|p|²/m is 1.70 eV, as a mean over polarisations (0.00 along a, 5.1 along b and 0.00 along c). Another strong transition lies only 0.06 eV higher, and isn't counted.", "The polarisations' onsets lie close together: their spread, from where one reaches 1 per μm to where all do, is 0.05 eV.", "Up to 11 eV, the mean ε₂, smoothed by 0.1 eV, has peaks of 2.4 at 6.0 eV and 6.5 at 8.8 eV.", "Spin–orbit coupling, which is left out, narrows the band gap by 0.06 eV, and may move the onsets by as much."]}, "run_times": {"this_property": ["HSE06 single point with band energies (14 atoms, 16 k-points, bands at 4 k-points): 23 s on 16 vCPUs (Intel Xeon).", "r²SCAN+rVV10 single point with independent-particle optics (14 atoms, 48 k-points, 126 bands, k·p interpolation between the k-points): 99 s on 4 vCPUs (Intel Xeon).", "r²SCAN+rVV10 single point with independent-particle optics (14 atoms, 48 k-points, 1 k-point for the optics, 29 empty bands): 45 s on 4 vCPUs (Intel Xeon).", "Together these used 16 vCPU-minutes."]}}